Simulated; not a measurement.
{"formula": "KFe2Al3Si2O10(OH)2", "space_group": "P1", "property": "magnetic ordering temperature, exchange couplings and magnons", "method": {"name": "r²SCAN+U (U = 2.5 eV on Fe) fit to collinear orders' energies, with a classical Monte Carlo", "program": "The DFT code and UppASD 6.0.2", "known_error": "On oxides and fluorides with a U it was mostly too low, and came within a quarter of the measured ordering temperature for 7 of 9 in our first test but only 1 of 11 in a second, where it gave 0.1 to 2 times the measured one, and it was far too high for a ferromagnetic iodide."}, "notes": ["The couplings are from the energies of collinear orders, with the relaxed crystal held. 21 runs were made, in cells of up to 44 atoms. The k-meshes have 20 to 40 points.", "The Curie–Weiss temperature is much rougher than an ordering temperature, and can have the wrong sign where couplings compete.", "A coupling's neighbours are the number of such pairs that an atom of its first site has, on average.", "With the same couplings, quantum spins S would have mean-field and Curie–Weiss temperatures (S + 1)/S times as large as these classical ones.", "With a U the couplings and magnons may still be too strong. Classical spins order too low, which can hide that in the temperature.", "An element's sites are numbered as they come in the structure.", "The remaining notes are on the crystal's structure and ground state.", "In our tests on oxides, the gap in r²SCAN with a U missed measured ones by 0.5 eV on average, and was about as often too wide as too narrow.", "r²SCAN+U can choose the wrong magnetic order, or give one to a crystal that really has none."], "caution": "Some of these results are doubtful; see the notes after them.", "structure": {"cell": {"a": 5.332, "b": 5.353, "c": 10.301, "alpha": 95.74, "beta": 94.93, "gamma": 119.83}, "sites": [["K", "1a", 0.0051, -0.0028, 0.0002], ["Fe", "1a", 0.158, 0.832, 0.5018], ["Fe", "1a", 0.4923, 0.5047, 0.4992], ["Al", "1a", 0.2558, 0.5903, 0.7724], ["Al", "1a", 0.7361, 0.4061, 0.228], ["Al", "1a", 0.823, 0.1773, 0.4996], ["H", "1a", 0.0543, 0.0889, 0.3055], ["H", "1a", 0.8942, 0.9546, 0.6938], ["Si", "1a", 0.4108, 0.7529, 0.2268], ["Si", "1a", 0.5986, 0.2601, 0.7741], ["O", "1a", 0.0698, 0.6479, 0.1819], ["O", "1a", 0.0883, 0.1243, 0.4005], ["O", "1a", 0.169, 0.5092, 0.5975], ["O", "1a", 0.3746, 0.9582, 0.822], ["O", "1a", 0.4715, 0.4931, 0.1787], ["O", "1a", 0.4902, 0.838, 0.3911], ["O", "1a", 0.528, 0.5131, 0.8213], ["O", "1a", 0.5607, 0.2033, 0.6097], ["O", "1a", 0.6199, 0.0426, 0.1659], ["O", "1a", 0.7798, 0.4348, 0.4023], ["O", "1a", 0.858, 0.9103, 0.5989], ["O", "1a", 0.9341, 0.3626, 0.8322]], "relaxed_in": "r²SCAN+U (U = 2.5 eV on Fe)", "starting_structure": "a calculated one from the Materials Project"}, "values": {"neel_temperature_K": 15, "mean_field_temperature_K": 37, "curie_weiss_temperature_K": 12, "model_keeps_the_order": true, "magnon_bandwidth_meV": 7.7, "fastest_magnon_speed_km_per_s": 1.4, "mean_spins_with_what_they_induce_μB": {"Fe1": 4.0, "Fe2": 4.0}, "chief_couplings": [{"pair": "Fe1–Fe2", "distance_Å": 3.06, "neighbours": 1, "spins": "opposed", "J_meV": -1.62}, {"pair": "Fe1–Fe2", "distance_Å": 3.08, "neighbours": 1, "spins": "parallel", "J_meV": 2.23}, {"pair": "Fe1–Fe2", "distance_Å": 3.13, "neighbours": 1, "spins": "parallel", "J_meV": 4.02}, {"pair": "Fe1–Fe2", "distance_Å": 6.16, "neighbours": 1, "spins": "opposed", "J_meV": -1.66}, {"pair": "Fe1–Fe1", "distance_Å": 5.33, "neighbours": 2, "spins": "opposed", "J_meV": 0.04}, {"pair": "Fe1–Fe1", "distance_Å": 5.35, "neighbours": 2, "spins": "opposed", "J_meV": 0.1}, {"pair": "Fe1–Fe1", "distance_Å": 5.35, "neighbours": 2, "spins": "parallel", "J_meV": 0.09}, {"pair": "Fe2–Fe2", "distance_Å": 5.33, "neighbours": 2, "spins": "opposed", "J_meV": -0.13}, {"pair": "Fe2–Fe2", "distance_Å": 5.35, "neighbours": 2, "spins": "parallel", "J_meV": 0.09}, {"pair": "Fe2–Fe2", "distance_Å": 5.35, "neighbours": 2, "spins": "opposed", "J_meV": 0.04}]}, "ground_state": {"method": "r²SCAN+U", "program": "dft", "energy_above_hull_meV_per_atom": 0, "magnetic_order": "antiferromagnetic"}, "notes_on_the_results": {"notes": ["They are fitted to E = −Σ J e·e over pairs of unit vectors, so a positive J favours parallel spins. There are 11 couplings, out to 10.2 Å, which take in those of longer bonds. Of the couplings, 1 is too small to tell from none, and taken as none. The fit has no separate term for 2 bonds within that reach, the shortest at 6.18 Å, so their couplings are either missing or taken in by others. The fit misses the energies by 0.00 meV per spin, where those energies span 9.5 meV per spin.", "All of one atom's couplings add up to: Fe1 +9.43, Fe2 +9.89 meV. In such a sum each counts as positive where it favours this order. In the model, parallel spins lie 3.2 meV per spin above this order, with the structure held.", "In the model this order is stable against every small turn, so no spiral, canting or other order lies lower.", "In one direction its order has next to no stiffness, since its layers or chains are hardly coupled or since couplings cancel, and a lone layer or chain of such spins never quite orders. So the Monte Carlo's figure is only an estimate: the temperature at which the order spreads across the finite sample that was simulated, or across one of its layers. Whether and where the real crystal orders would depend on its anisotropy and on quantum fluctuations, which are left out.", "The magnons are from linear spin-wave theory without anisotropy. The long waves' speed in the slowest direction couldn't be settled."]}, "run_times": {"this_property": ["r²SCAN+U single point, 21 runs (spin-polarised): from 25 s (22 atoms, 40 k-points) to 88 s (44 atoms, 20 k-points) on 16 vCPUs (Intel Xeon), summing to 17 min.", "UppASD, classical Heisenberg Monte Carlo temperature scan with the model's ground state and spin waves (4 spins and 20 couplings per cell, supercells of some thousands of spins): 32 s on 16 vCPUs (Intel Xeon).", "Together these used 4.6 vCPU-hours."]}}